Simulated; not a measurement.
{"formula": "Sr3AlTi2O9", "space_group": "P-3m1", "property": "a calculation that gave no result", "of": {"calculation": "magnetocrystalline anisotropy", "settings": {"functional": "r2SCAN", "self-consistent": false}}, "method": {"name": "magnetocrystalline anisotropy, for the crystal as relaxed in r²SCAN", "program": "dft"}, "notes": ["The remaining notes are on the crystal's structure and ground state.", "r²SCAN can give a metal moments that are too large, or that the real one lacks, and can choose the wrong order."], "caution": "The crystal's structure or ground state is in some doubt; see the notes after the results.", "structure": {"cell": {"a": 5.474, "c": 6.707}, "sites": [["Sr", "1a", 0, 0, 0], ["Sr", "2d", "1/3", "2/3", 0.3319], ["Al", "1b", 0, 0, 0.5], ["Ti", "2d", "1/3", "2/3", 0.8232], ["O", "3e", 0.5, 0, 0], ["O", "6i", 0.1644, 0.8356, 0.6635]], "relaxed_in": "r²SCAN", "starting_structure": "a calculated one from the Alexandria database"}, "ground_state": {"method": "r²SCAN", "program": "dft", "energy_above_hull_meV_per_atom": 25, "magnetic_order": "ferromagnetic", "kind_of_order_is_decided_in_this_method": false}, "notes_on_the_results": {"notes": ["The anisotropy is not settled, since in r²SCAN the moments shrink to 0.09 μB or less, from 0.12 in the ground state.", "The remaining notes are on the crystal's structure and ground state.", "The magnetic order is undecided, since the lowest states are too close to rank with confidence.", "The ground state's Fermi level lies about 0.4 eV below a gap of about 2.7 eV, with 1 hole between them for every 15 atoms. The crystal's carriers and moments are those of holes in its anions' p bands. A functional without exact exchange spreads such holes too far, and so can a hybrid on the same symmetric structure. A real crystal would probably trap them, on single anions or in bonds between two, and not be a magnetic metal."]}, "run_times": {"this_calculation": ["r²SCAN single point with force-theorem magnetic anisotropy (15 atoms, 288 k-points, spin-polarised): 38 s on 16 vCPUs (AMD EPYC)."]}}